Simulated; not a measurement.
{"formula": "AgGaS2", "space_group": "I-42d", "property": "self-trapping of a carrier as a small polaron", "of": {"carrier": "hole"}, "method": {"name": "r²SCAN supercell at one k-point, searched from several distortions in PBEsol, with the carrier's self-interaction avoided by taking its energy from an orbital of the distorted, neutral cell and its forces from a run with a twentieth of it", "program": "VASP 6.6.1, with our DFT code for the permittivities", "known_error": "In 34 cases in oxides and halides, of which only three were free holes, it agreed with measurement on whether a carrier traps itself."}, "notes": ["A starting distortion around a single atom was calculated for S and Ag, and for no other element.", "The remaining notes are on the crystal's structure and ground state.", "r²SCAN puts Cu's and Ag's filled d levels too high, so such a compound's gap is typically 0.6 to 1.1 eV too narrow, and can close."], "values": {"trapping_energy_eV": 0.0}, "structure": {"cell": {"a": 5.756, "c": 10.391}, "sites": [["Ag", "4a", 0, 0, 0], ["Ga", "4b", 0, 0, 0.5], ["S", "8d", 0.2893, 0.25, 0.125]], "relaxed_in": "r²SCAN", "starting_structure": "a measured one from the Crystallography Open Database"}, "ground_state": {"method": "r²SCAN", "program": "our DFT code", "energy_above_hull_meV_per_atom": 0, "magnetic_order": "none"}, "notes_on_the_results": {"notes": ["The supercell has 48 atoms, and its images lie 10.5 Å apart. In that cell, at one mean-value k-point, away from Γ, VASP relaxed four starting distortions with PBEsol, in which none bound the hole, and then the likeliest of them with r²SCAN. In r²SCAN, at that k-point, the undistorted cell's highest filled orbital is 50% on Ag and 48% on S, counting only what lies within spheres about the atoms.", "No self-trapped hole was found. From the likeliest starting structure it spread too far to count as localised in both functionals, even when the forces that it exerts on the atoms were artificially increased. So the trapping energy is given as 0. A large polaron, wider than the cell, isn't ruled out."]}, "run_times": {"this_property": ["Our DFT code, r²SCAN single point (8 atoms, 75 k-points): 6 s on 4 vCPUs (AMD EPYC).", "Our DFT code, r²SCAN DFPT Γ-point phonons, permittivity and Born charges with their ground state (8 atoms, 5×5×5 k-mesh, further k-points of its own for the field's response): 34 s on 16 vCPUs (AMD EPYC).", "pydefect, finite-size charge corrections, 2 runs: 3 s each on 4 vCPUs (AMD EPYC)."]}}